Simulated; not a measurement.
{"formula": "LuH2", "space_group": "Fm-3m", "property": "relaxed structure and ground state", "method": {"name": "vdW-DF2", "program": "VASP 6.6.1", "in_general": "The crystal is relaxed with density functional theory in VASP, a plane-wave PAW code, using vdW-DF2, a nonlocal van der Waals functional, with spin. DFT starts from a learned potential's guess (PET-MAD or PET-OMat) where that lies near the starting structure, and from the starting structure too where the guess goes far. A few collinear magnetic orders are tried wherever a moment survives, and the relaxation keeps the starting symmetry unless such an order lowers it. All this is at 0 K, for perfectly ordered crystals, without zero-point energy, spin–orbit coupling or a Hubbard U. VASP gives the energies, forces and stresses, and our own optimiser moves the atoms and the cell, with the stress corrected for the finite cutoff."}, "structure": {"cell": {"a": 5.111}, "sites": [["Lu", "4a", 0, 0, 0], ["H", "8c", 0.25, 0.25, 0.25]], "relaxed_in": "vdW-DF2", "starting_structure": "a measured one from the Crystallography Open Database", "before_relaxation": {"space_group": "Fm-3m", "cell": {"a": 5.033}, "sites": [["Lu", "4a", 0, 0, 0], ["H", "8c", 0.25, 0.25, 0.25]]}}, "values": {"volume_Å3_per_atom": 11.12, "density_g_per_cm3": 8.81, "formation_energy_eV_per_atom": -0.646, "band_gap_eV": 0.0, "magnetic_order": "none"}, "measured": ["Measured at an unlisted temperature: a = 5.033 Å (Wyckoff, Crystal Structures, volume 1, 1963; COD 9009021). The relaxed volume is 4.7% larger."], "notes_on_the_results": {"notes": ["Relaxed LuH₂: space group Fm-3m, 3 atoms in the primitive cell, 11.12 Å³ per atom, 8.81 g/cm³", "Neighbours: Lu has 8 H at 2.21 Å and 12 Lu at 3.61 Å [LuH₈ cube]. H has 4 Lu at 2.21 Å.", "Formation energy: −0.646 eV per atom, from hcp Lu (space group P6_3/mmc) and H₂ molecules.", "Magnetism: no moments. No lower state came from starting with parallel spins.", "Band gap (vdW-DF2): none, so it is a metal. The density of states at the Fermi level, averaged over about 0.1 eV, is 0.21 per eV per atom."]}, "run_times": {"this_calculation": ["VASP, vdW-DF2 single point, 3 runs (3 atoms, light settings): from 14 s (5×5×5 k-mesh, spin-polarised) to 19 s (9×9×9 k-mesh, spin-polarised) on 16 vCPUs, summing to 48 s.", "The learned potential PET-OMat, finite-difference Hessian to precondition DFT's relaxation, 2 runs (3 atoms): 7 to 8 s each on 4 vCPUs (Intel Xeon).", "VASP, vdW-DF2 relaxation, 2 runs (3 atoms, 3 steps): 37 s (8×8×8 k-mesh) and 68 s (15×15×15 k-mesh) on 16 vCPUs (AMD EPYC).", "VASP, vdW-DF2 single point with band energies (3 atoms, 11×11×11 k-mesh, bands at 132 k-points): 24 s on 16 vCPUs (AMD EPYC).", "Together these used 48 vCPU-minutes."]}}